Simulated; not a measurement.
{"step": "CH3CH2OH* + Cl* → CH3CH2O* + HCl*", "face": "Ir(111)", "about": "Part of a network of reactions for the thermal atomic layer deposition of Ir on itself. The slab was cut from the crystal at rev-vdW-DF2's lattice (a = 3.859 Å), and is 11.1 Å thick, with its lowest 67% of atoms held. In rev-vdW-DF2's tests of this slab with Cl, CO and an adatom, a finer k-mesh than the energies' moved an energy of adsorption by up to 0.02 eV (1.0%), a wider cell (where the site was the same) by 0.05 eV (2.3%), and more held layers by 0.06 eV (2.9%), where the percentages are of those energies' mean size.", "method": "Plane-wave PAW DFT in our DFT code. rev-vdW-DF2 made the structures and vibrations, from starts that learned potentials proposed, and r²SCAN+rVV10, optB88-vdW and RPBE are single points on those structures. optB88-vdW is close kin to rev-vdW-DF2, so their agreement shows little, and RPBE has no dispersion, so it binds large fragments too weakly. A star marks what is adsorbed. Each fragment is alone in its cell on a clean face, where a film that grows is crowded and rough. Energies are electronic, with no zero-point energy unless they say so. The slab is Ir96, with its lowest 64 atoms held, in a cell of 1.03 nm² by 27.5 Å, with a dipole correction. Its k-mesh is 2×2 shifted for structures and 3×3 shifted for energies, which are extrapolated from a Gaussian smearing of 0.2 eV. Each energy had a search for lower electronic states. rev-vdW-DF2's also tested for a magnet, and the other methods have spin only where it found one. Wavenumbers are with the slab held still, so by the reduced mass the stretch of a bond to one of its atoms is too low, by up to about half where that atom is much the lighter. Reactants and products are each at their lowest found, and apart, from runs that aren't among those timed here. Atoms count as bonded within 1.22 times the sum of their covalent radii plus 0.1 Å, and hollows of different stacking aren't told apart.", "search": "The learned potential PET-MAD began 18 scans and 40 guesses with the bonds half made, and refined the lowest, which it also tried at 24 other places. Another learned potential climbed from 32 copies of the lowest tops. DFT tried 4 of the lowest paths, and a lower one may exist. Moves between sites and conformers are taken to be faster than the step. One calculator jumped between all these structures, which is the likely cause of any warning on its trajectory's energy.", "known_errors": ["Against 15 barriers of small molecules on Ru, Rh, Ir and NiAl, derived from measurements (three are those of functionals that match molecular beams, one of them RPBE), the mean absolute error was 0.41 eV (46% of the mean size) in rev-vdW-DF2, 0.50 (55%) in r²SCAN+rVV10, 0.35 (39%) in optB88-vdW and 0.16 (18%) in RPBE. On average rev-vdW-DF2 put the 7 from the gas 0.56 eV (77%) too low, the 5 splittings on the surface 0.29 eV (31%) too low and the 3 recombinations 0.28 eV (22%) too high. In rev-vdW-DF2, 29 differences between them of over 0.2 eV (0.87 on average) were 58% off, and 86% had the right sign. So rev-vdW-DF2 missed our pass mark (0.2 eV and 25%, with differences under 50% off and 85% right in sign). RPBE met it. Trends between faces are barely tested. No measured case had a halogen, a precursor or a large ligand, or was on Mo or a silicide.", "A random 162 steps were searched again on PET-MAD alone, about three times as hard and from another seed. In rev-vdW-DF2 its top was over 0.1 eV lower (about 14% of a typical barrier) in 24, and that much higher in 11. Only 10 of the lower ones were converged saddles that lead to the products, and those were at most 0.5 eV lower.", "As a test of the program alone, VASP made r²SCAN+rVV10 single points on the same structures for 1099 steps of smaller fragments without spin. Its barriers differed from our DFT code's by a mean 0.004 eV (0.6% of their mean size), and by at most 0.03."], "outcome": "The top is a saddle that was converged on DFT's forces, with a negative curvature along its mode. DFT relaxations from its two sides gave the structures before and after it. Those could stop at 0.05 eV/Å, so either may be a shelf and no true minimum.", "top_above_the_reactants_eV": {"rev-vdW-DF2": 1.34, "r²SCAN+rVV10": 1.52, "optB88-vdW": 1.25, "RPBE": 1.1, "range": "0.42 eV, 32% of their mean size (0.27 eV without RPBE)"}, "reaction_energy_eV": {"rev-vdW-DF2": 1.27, "r²SCAN+rVV10": 1.38, "optB88-vdW": 1.22, "RPBE": 1.25, "range": "0.16 eV, 12% of their mean size (0.16 eV without RPBE)", "signs": "agree"}, "rates": {"about": "By transition-state theory, at kT/h over the highest in free energy of the top and the two sides, with no tunnelling, diffusion or count of equivalent paths. Where two fragments meet, a constant is per site, and is to be multiplied by both coverages. The adsorbate's atoms vibrate harmonically on a rigid slab, with imaginary modes and those under 50 cm⁻¹ raised to that, which understates the entropy of what is loosely bound.", "°C": [200, 300, 400], "forward": {"rev-vdW-DF2_zero_point_change_to_the_top_eV": -0.16, "rev-vdW-DF2_prefactor_over_the_top_at_300_°C_per_s": "4.6e+13", "log10_rate_constant_per_s": {"rev-vdW-DF2": [1.0, 3.3, 4.9], "r²SCAN+rVV10": [-0.9, 1.7, 3.6], "optB88-vdW": [2.0, 4.1, 5.6], "RPBE": [2.0, 4.3, 5.9], "range": [2.9, 2.6, 2.3], "range_without_RPBE": [2.9, 2.4, 2.0]}}, "backward": {"rev-vdW-DF2_zero_point_change_to_the_top_eV": -0.04, "rev-vdW-DF2_prefactor_over_the_top_at_300_°C_per_s": "2.7e+12", "log10_rate_constant_per_s": {"rev-vdW-DF2": [12.2, 12.2, 12.3], "r²SCAN+rVV10": [11.4, 11.6, 11.7], "optB88-vdW": [12.6, 12.6, 12.6], "RPBE": [13.0, 13.1, 13.1], "range": [1.6, 1.5, 1.4], "range_without_RPBE": [1.2, 1.0, 0.9]}}}, "in_rev-vdW-DF2": {"apart": {"CH3CH2OH*": "O to 1 Ir", "Cl*": "Cl to 3 Ir", "CH3CH2O*": "O to 3 Ir", "HCl*": "Cl to 1 Ir"}, "along_the_path": {"before": {"eV_against_the_top_on_the_structures_mesh": -1.34, "parting_O8–H9_Å": 1.0, "forming_H9–Cl10_Å": 1.97, "bonded": "O to 1 Ir; Cl to 1 Ir"}, "top": {"eV_against_the_top_on_the_structures_mesh": 0.0, "parting_O8–H9_Å": 2.39, "forming_H9–Cl10_Å": 1.31, "bonded": "O to 2 Ir"}, "after": {"eV_against_the_top_on_the_structures_mesh": -0.01, "parting_O8–H9_Å": 2.94, "forming_H9–Cl10_Å": 1.32, "bonded": "O to 2 Ir"}}, "at_the_top": {"bonds_to_the_slab_Å": {"O8–Ir(s)": [2.15, 2.15]}, "own_bonds_Å": {"C1–C5": 1.51, "C5–O8": 1.44, "H9–Cl10": 1.31}, "bader_charge_e": -0.39, "bader_charges_e": {"C1": 0.03, "C5": 0.45, "O8": -0.93, "Cl10": -0.32}, "work_function_eV": {"clean": 5.75, "with_it": 5.41}, "d_band_centre_of_the_bonded_atoms_when_clean_eV": -2.13, "largest_move_of_a_slab_atom_Å": 0.08, "wavenumbers_cm-1": "219i 14 31 61 68 82 143 186 193 218 261 357 501 775 845 980 1067 1099 1228 1305 1352 1388 1421 1436 2628 2638 2939 2954 3008 3023", "structure_Å": "C1 0.00 0.00 3.58; H2 0.68 0.37 4.36; H3 -0.88 -0.45 4.06; H4 -0.33 0.85 2.97; C5 0.71 -1.02 2.73; H6 1.07 -1.89 3.31; H7 1.61 -0.57 2.22; O8 -0.19 -1.55 1.73; H9 -1.10 -3.61 2.51; Cl10 -1.08 -4.21 3.67; Ir(s) 0.53 -2.69 0.06; Ir(s) -0.82 -0.35 0.07"}}, "notes": ["In RPBE the top lies below the reactants or the products, so the barrier is only the rise to the higher of those."], "run_times": ["a search for a fragment's poses with the learned potential PET-MAD (105 atoms): 680 s on 16 vCPUs (AMD EPYC).", "a search for a step's saddles with the learned potential PET-MAD (106 atoms): 2,645 s on 16 vCPUs (AMD EPYC).", "rev-vdW-DF2 search for a saddle and its ends in our DFT code, with the learned potential PET-MAD choosing the steps, 2 runs (106 atoms): 1,344 to 1,640 s each on 16 vCPUs (AMD EPYC).", "rev-vdW-DF2 relaxation of a slab in our DFT code (96 atoms): 58 s on 16 vCPUs (AMD EPYC).", "rev-vdW-DF2 single point on a slab in our DFT code, with a search for lower electronic states, 3 runs (96 to 106 atoms): 30 to 717 s each on 16 vCPUs (AMD EPYC).", "r²SCAN+rVV10 single point on a slab in our DFT code, with a search for lower electronic states, 2 runs (96 to 106 atoms): 206 to 393 s each on 16 vCPUs (AMD EPYC).", "optB88-vdW single point on a slab in our DFT code, with a search for lower electronic states, 2 runs (96 to 106 atoms): 52 to 126 s each on 16 vCPUs (AMD EPYC).", "RPBE single point on a slab in our DFT code, with a search for lower electronic states, 2 runs (96 to 106 atoms): 39 to 81 s each on 16 vCPUs (AMD EPYC).", "searches for saddles and their ends with a learned potential, and not DFT (106 atoms): 15 s on one shared H100.", "rev-vdW-DF2 force constants of an adsorbate by finite differences in our DFT code, 2 runs (106 atoms): 930 to 996 s each on 16 vCPUs (AMD EPYC)."]}